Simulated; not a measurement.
{"formula": "SrMgAu2In", "space_group": "I-4m2", "property": "relaxed structure and formation energy", "method": {"name": "r²SCAN", "program": "our DFT code", "known_error": "On alloys and other crystals with few anions or none in our tests, it missed measured formation enthalpies by 0.05 eV per atom and volumes by 1.5% on average. Its competing phases and elements may have used any of our builds. Put on one zero, their energies agreed within 0.13 meV per atom in nine of ten, but about one magnetic run in fifty ended in another state."}, "notes": ["A learned potential took the relaxation's first steps, and DFT finished it. No distortion of lower symmetry was looked for, except any that an order of spins or orbitals brings, so the crystal may be unstable against one.", "The values with spin–orbit coupling rest on a further run, with no atom moved. All the others leave it out. In our tests on six compounds, our DFT code and VASP differed by 0.01 eV per atom on average in the coupling's effect on the formation energy.", "The hull is built from a list of measured and predicted phases of these elements, in the same method. Most of those were relaxed by a learned potential and then loosely by DFT, which in a few left the potential's cell as it was.", "In our tests the cohesive energies of 22 transition metals missed by 0.4 eV per atom on average, and a compound carries its elements' errors in proportion.", "The states at the Fermi level are averaged over about 0.1 eV.", "Our list of phases has no other structure of this formula, so none was compared."], "values": {"formation_energy_eV_per_atom": -0.666, "energy_above_hull_meV_per_atom": 25, "cohesive_energy_eV_per_atom": 3.22, "band_gap_eV": 0.0, "states_at_fermi_level_per_eV_per_atom": 0.52, "unenhanced_sommerfeld_coefficient_mJ_per_K2_per_mol_of_atoms": 1.21, "density_g_per_cm3": 8.54, "volume_Å3_per_atom": 24.15, "magnetic_order": "none", "formation_energy_with_spin_orbit_eV_per_atom": -0.682, "band_gap_with_spin_orbit_eV": 0.0, "states_at_fermi_level_with_spin_orbit_per_eV_per_atom": 0.51, "dimensions_of_bonding": 3, "is_polar": false, "nearest_neighbours_Å": {"Au–Au": 2.77, "Au–In": 2.8, "Mg–Au": 2.8, "Sr–Au": 3.41}, "neighbours": {"Sr": "8 Au at 3.41 Å, 4 Mg at 3.81 Å and 4 In at 3.81 Å", "Mg": "4 Au at 2.80 Å, 4 In at 3.12 Å and 4 Sr at 3.81 Å [distorted cuboctahedron]", "Au": "1 Au at 2.77 Å, 2 Mg at 2.80 Å, 2 In at 2.80 Å and 4 Sr at 3.41 Å", "In": "4 Au at 2.80 Å, 4 Mg at 3.12 Å and 4 Sr at 3.81 Å [distorted cuboctahedron]"}, "lowest_mixture_of_other_formulas": [{"formula": "SrAuIn", "space_group": "Pnma", "share_of_atoms": 0.6, "formation_energy_eV_per_atom": -0.745, "structure_is_from": "the Materials Project"}, {"formula": "MgAu", "space_group": "Pm-3m", "share_of_atoms": 0.4, "formation_energy_eV_per_atom": -0.61, "structure_is_from": "the Materials Project"}], "energy_above_that_mixture_meV_per_atom": 25}, "structure": {"cell": {"a": 4.411, "c": 12.412}, "sites": [["Sr", "2a", 0, 0, 0], ["Mg", "2c", 0, 0.5, 0.25], ["Au", "4e", 0, 0, 0.3884], ["In", "2d", 0, 0.5, 0.75]], "relaxed_in": "r²SCAN", "before_relaxation": {"source": "a calculated one from the Alexandria database", "space_group": "I-4m2", "cell": {"a": 4.428, "c": 12.647}, "sites": [["Sr", "2a", 0, 0, 0], ["Mg", "2c", 0, 0.5, 0.25], ["Au", "4e", 0, 0, 0.3893], ["In", "2d", 0, 0.5, 0.75]]}}, "notes_on_the_results": {"notes": ["The formation energy is relative to fcc Sr (ferromagnetic in r²SCAN, unlike the real metal; the moments lower that metal by about 8 meV per Sr atom), hcp Mg, fcc Au and tetragonal In.", "No lower state came from starting with parallel spins."]}, "run_times": {"relaxation_and_ground_state": ["The learned potential PET-MAD, first guess at the structure, which DFT may not use (5 atoms): 14 s on 4 vCPUs (AMD EPYC).", "Our DFT code, r²SCAN single point, 5 runs (5 atoms): from 8 s (256 k-points, light settings) to 18 s (800 k-points) on 4 vCPUs (AMD EPYC), summing to 64 s.", "Our DFT code, r²SCAN relaxation (5 atoms, 288 k-points, 4 steps): 15 s on 4 vCPUs (AMD EPYC).", "Our DFT code, r²SCAN relaxation (5 atoms, 800 k-points, 4 steps): 10 s on 16 vCPUs (AMD EPYC).", "Our DFT code, r²SCAN single point with band energies (5 atoms, 400 k-points, bands at 172 k-points): 27 s on 4 vCPUs (AMD EPYC).", "Our DFT code, r²SCAN single point with density of states (5 atoms, 147 k-points, 1,176-point k-mesh for the density of states): 17 s on 4 vCPUs (AMD EPYC).", "Our DFT code, r²SCAN+SOC single point with density of states (5 atoms, 147 k-points, 1,176-point k-mesh for the density of states): 18 s on 16 vCPUs (AMD EPYC).", "Together these used 17 vCPU-minutes."]}}